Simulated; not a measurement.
{"formula": "Cs2VO(P2O7)", "space_group": "Pnma", "property": "orbital make-up of the electronic states", "method": {"name": "r²SCAN+U (U = 1 eV on V), with Löwdin's projections of the states", "program": "our DFT code", "known_error": "In our tests on eleven compounds of Cr to Ni, VASP's U, which acts on other orbitals than our DFT code's, gave the d states 1 to 9 points more of the valence edge, in one made the lowest empty state another band's, and moved the d states' centre up by up to 0.4 eV and the anion's p down by up to 0.6 in the five where those were compared, while another choice of orbitals often changes a share by 10 to 60% of itself."}, "notes": ["Our DFT code projects the states on free atoms' orbitals, made orthogonal by Löwdin's method, and our own script averages over energy, so counts and shares are approximate.", "A shell's centre is the mean energy of the middle 80% of its filled states, over all its element's atoms, and its marks are the means around their 10% and 90% points. Its count includes its share of the bonds, so a formally empty shell has one too.", "What a shell has below the lowest energy that is counted, as in the 2s bands of N, O and F, is left out, so its count can be short.", "Energies are from the valence-band top, and states are counted down to −12 eV, or −17 for Cs 5p. A shell may have gaps between its marks, so its centre is a mean and needn't be a level. Weight in a distant band can pull a mark far out, and the centre too.", "The U lowers the filled states of the shell that it acts on and raises the empty ones, so these figures depend on its size.", "The shares of the highest filled and the lowest empty state are means over any states that are degenerate with them. Those within 0.3 eV can differ, since a flatter band nearby can outweigh that state.", "The rest of the states lies in shells that aren't named, such as most elements' outer s, or in no orbital, as between the atoms. Most metals' empty p shells aren't projected on, so their neighbours' counts and shares take in part of that weight.", "The empty d shell of Cs isn't projected on, so the other atoms' shares take in part of that weight.", "These states are calculated without spin–orbit coupling, which would split Cs 5p.", "The remaining notes are on the crystal's structure and ground state.", "r²SCAN+U can choose the wrong magnetic order, or give one to a crystal that really has none.", "A U can give moments to a compound with one d electron that really has none, as it does the metal SrVO₃, and VO₂, whose ions really pair."], "caution": "The crystal's structure or ground state is in some doubt; see the notes after the results.", "structure": {"cell": {"a": 13.402, "b": 7.264, "c": 9.542}, "sites": [["Cs", "4c", 0.0946, 0.25, 0.1277], ["Cs", "4c", 0.3997, 0.25, 0.914], ["V", "4c", 0.2879, 0.25, 0.4805], ["P", "8d", 0.1592, 0.0468, 0.7284], ["O", "4c", 0.1636, 0.25, 0.7996], ["O", "4c", 0.3994, 0.25, 0.5396], ["O", "8d", 0.0538, 0.5127, 0.711], ["O", "8d", 0.2154, 0.0631, 0.5882], ["O", "8d", 0.2233, 0.566, 0.8292]], "relaxed_in": "r²SCAN+U (U = 1 eV on V)", "starting_structure": "a measured one from the Crystallography Open Database"}, "values": {"filled_shells": {"Cs 5p": {"electrons_per_atom": 6.0, "centre_eV": -7.26, "lower_mark_eV": -7.6, "upper_mark_eV": -6.2}, "V 3d": {"electrons_per_atom": 3.0, "centre_eV": -3.32, "lower_mark_eV": -6.7, "upper_mark_eV": -0.1}, "P 3p": {"electrons_per_atom": 1.1, "centre_eV": -6.34, "lower_mark_eV": -9.9, "upper_mark_eV": -3.1}, "O 2p": {"electrons_per_atom": 5.0, "centre_eV": -3.96, "lower_mark_eV": -7.6, "upper_mark_eV": -1.8}}, "shares_within_0.3_eV_of_the_valence_band_top_percent": {"V 3d": 75, "O 2p": 22, "P 3p": 1, "the rest": 2}, "shares_within_0.3_eV_of_the_conduction_band_bottom_percent": {"V 3d": 69, "O 2p": 25, "P 3p": 1, "the rest": 6}, "shares_of_the_highest_filled_state_percent": {"V 3d": 73, "O 2p": 24, "the rest": 2}, "shares_of_the_lowest_empty_state_percent": {"V 3d": 69, "O 2p": 24, "P 3p": 1, "the rest": 7}, "other_spins_edge_below_the_valence_band_top_eV": 1.46, "other_spins_edge_above_the_conduction_band_bottom_eV": 0.71, "top_and_bottom_have_opposite_spins": false}, "ground_state": {"method": "r²SCAN+U", "program": "our DFT code", "energy_above_hull_meV_per_atom": 0, "magnetic_order": "ferromagnetic", "kind_of_order_is_decided_in_this_method": false}, "notes_on_the_results": {"notes": ["The highest energy at which Cs 5p holds most of the states is −7.03 eV, with no empty range between that and the next filled states.", "The remaining notes are on the crystal's structure and ground state.", "The magnetic order is undecided, since the lowest states are too close to rank with confidence.", "The electrons with a U may settle in several states, and this is the lowest that a search found in this cell."]}, "run_times": {"this_property": ["Our DFT code, r²SCAN+U single point with density of states (52 atoms, 36 k-points, 240-point k-mesh for the density of states, spin-polarised): 5.6 min on 16 vCPUs (AMD EPYC)."]}}